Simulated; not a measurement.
{"film": "amorphous TiSi₂O₆", "gas": "Ne", "method": "Plane-wave PAW DFT in VASP 6.6.1, at Γ, in fixed periodic cells with one neutral molecule or atom of the gas. The learned potential PET-MAD-S 1.6, with D3, proposed the sites and paths, and chose the optimiser's steps. Any structure here was then relaxed on r²SCAN+rVV10's own forces, with a cutoff of 400 eV and VASP's standard PAW datasets for most non-metals. Those settings also gave the vibrations, and leave multiple bonds such as N₂'s about 1% too long. Energies are single points at those structures, with more accurate datasets and a cutoff of 600 eV, in r²SCAN+rVV10, rev-vdW-DF2, PBE0-D3(BJ) and r²SCAN. The last lacks long-range dispersion, and any of them may prefer another site or path than the first's. Spin is assumed to be absent. Energies have no zero-point or thermal term, unless they say so.", "cells": "The film is modelled by 5 periodic cells, with no surface, which were chosen from 8 for a low energy and a wide gap. They were quenched from the melt, with springs to keep hot anions from pairing: 3 by the learned potential NEP89, under 1 GPa, at a median of about 10 K/ps and 2 by the learned potential PET-MAD-S 1.6 at a median of about 300 K/ps. The learned potential PET-MAD-S 1.6 then annealed each briefly and kept whichever of 210 or more local disturbances lowered it, and r²SCAN+rVV10 relaxed it to zero stress. This case tried 5 of them, with their atoms relaxed again in VASP.", "check_against_measurements": "This case has no verdict of its own. r²SCAN+rVV10's medians, with zero-point energy, were compared with measurements by marks that were set beforehand. Plain, melt-quenched amorphous SiO₂ passes, against silica glass. For He, Ne, H₂, O₂, Ar and N₂ the barriers to diffusion are off by 0.11 eV (14%) on average, and the permeabilities, at 200 to 1,000 °C, by a factor of 5. With Kr too, the permeabilities' activation energies are off by 0.16 eV (19%). Ar's barriers are too high, and O₂'s and N₂'s too low. SiO₂ of ordinary density that was built by bond switching is too open: its permeabilities are about 30 times too high, and their activation energies just miss their mark of 25%. A looser set of four barriers to diffusion, whose real films may differ from these cells, is off by 44%, and misses its mark of 35%. He's in amorphous ZrSiO₄ is within 1%, and water's is too low by under 10% in SiO₂ and by about a quarter in porous SiCOH, but H₂'s in hydrogenated carbon is six times too high. Against membranes that probably have pores or defects, with no mark, the activation energies of He and H₂ in SiC:H are six to eight times too high, and in the most methylated SiCOH, He's is about 20% too high and CO₂'s a third of the measured one. So a deposited film may pass a gas far more easily than these cells do.", "known_errors": "These are of the barrier to permeation in r²SCAN+rVV10, with percentages of the values' mean size. A case's cells scatter by 0.42 eV (37%) on average, as a standard deviation, so a median of five is itself rough. In cells of 22 films, nearly all of light elements, eight k-points or single points in a second code (our DFT code) each moved it by under 0.01 eV (under 1%) on average. Relaxing at the final settings moved it by 0.02 eV (1%), mostly through one cell that fell by a fifth. In the learned potential, eight copies of the cell with one molecule lowered it by 0.04 eV (3%) on average, and by up to 0.12 eV, in the 20 that converged. A harder search from another seed gave the same value, to 0.03 eV, in 24 of 28 cells, a lower one in two, a higher one in one, and no path in one. ", "film_alone": {"atoms_in_a_cell": {"O": 72, "Si": 24, "Ti": 12}, "density_g_per_cm3": 2.49, "median_gap_at_Γ_eV": {"r²SCAN+rVV10": 3.71, "rev-vdW-DF2": 3.31, "PBE0-D3(BJ)": 5.78, "r²SCAN": 3.71}}, "definitions": "A cell's path is the lowest that was found on which the gas can go on without end, in any one direction, through the periodic film. A window is a narrow place between two voids, and a top is a maximum of the energy along a path. The barrier to permeation is the highest top's energy minus the free gas's, and is negative where the whole path lies below that. The barrier to diffusion is that top's energy minus the cell's lowest site's, for a gas that has come to equilibrium among the sites. The gas has to stay whole, with no new covalent bond, though it may bind to a metal's ion, and H₂O, NH₃, HF and H₂ to any cation. Nothing here includes pinholes, cracks, grain boundaries, pores wider than a cell or transport after a reaction, any of which can carry far more in a real film. The potential searched the windows, dropping any hop in which the gas reacts, and it alone shows that a path joins up. DFT converged those of its tops that could be the highest, and their rivals, and then relaxed to both sides of the highest. A ring is a loop of the film's bonds at that top. The gas is followed in straight lines from the top to the minima on both sides, and may cross the smallest ring well before or after the top, which counts only if that ring is still whole. A larger ring is also named if one was found around the gas at the top. A top's lowest vibration is taken for the one along the path, and is left out. The gas's vibrations are harmonic, with the film held. One whose force constant is negative or under 0.05 eV/Å² is listed as soft, and is raised to that wherever it's used. The film's strain energy is that of its atoms as they stand, with the gas taken away, minus the relaxed film's. Two of the film's atoms count as bonded up to 0.33 Å beyond their covalent radii's sum, but not a metal to a metal, Si or Ge, nor two cations that only share an edge. A bond is listed as broken or made only if their distance also changes by more than 0.5 Å.", "cells_with_a_value": 5, "median_barrier_to_permeation_eV": {"r²SCAN+rVV10": 0.36, "rev-vdW-DF2": 0.53, "PBE0-D3(BJ)": 0.49, "r²SCAN": 0.47}, "methods_with_dispersion_agree_on_that": {"on_the_sign": true, "spread_eV": 0.17, "as_a_percent_of_r²SCAN+rVV10's": 47}, "median_barrier_to_diffusion_eV": {"r²SCAN+rVV10": 0.52, "rev-vdW-DF2": 0.64, "PBE0-D3(BJ)": 0.58, "r²SCAN": 0.53}, "r²SCAN+rVV10's_medians_with_the_gas's_zero-point_energy_eV": {"permeation": 0.39, "diffusion": 0.54}, "rough_permeability": {"about": "By transition-state theory at each cell's highest top alone: (kT/h) × (q_top/q_gas) × exp(−E/kT) × L²/(3V) ÷ RT. E is the barrier to permeation with no zero-point energy, L the path's repeat and V the cell's volume. q_top is the partition function of the gas's vibrations there, less the lowest, and q_gas the free ideal gas's in a unit volume, both from the bottoms of their wells. Every method takes r²SCAN+rVV10's vibrations. For a dilute gas, the flux through a film is this times the difference in pressure, divided by the thickness. It leaves out other paths and tops, tunnelling, the film's own motion and any change in the film on heating. It's therefore uncertain by a power of ten at best, and by many where the barrier is high, the film is cold or the cells differ.", "median_log10_of_mol_per_m_s_Pa": {"25 °C": {"r²SCAN+rVV10": -20.2, "rev-vdW-DF2": -23.1, "PBE0-D3(BJ)": -22.4, "r²SCAN": -22.0}, "200 °C": {"r²SCAN+rVV10": -17.8, "rev-vdW-DF2": -19.6, "PBE0-D3(BJ)": -19.2, "r²SCAN": -18.9}, "400 °C": {"r²SCAN+rVV10": -16.5, "rev-vdW-DF2": -17.9, "PBE0-D3(BJ)": -17.6, "r²SCAN": -17.4}, "900 °C": {"r²SCAN+rVV10": -15.3, "rev-vdW-DF2": -16.1, "PBE0-D3(BJ)": -15.9, "r²SCAN": -15.7}}, "r²SCAN+rVV10's_in_each_cell": {"25 °C": [-19.8, -20.2, -20.5, -21.5, -19.0], "200 °C": [-17.6, -17.8, -18.0, -18.7, -17.1], "400 °C": [-16.4, -16.5, -16.6, -17.2, -16.1], "900 °C": [-15.2, -15.3, -15.3, -15.7, -15.1]}}, "by_cell": {"cell 1": {"search": "The potential tried 72 windows and relaxed 20 hops among 24 sites, in 11,370 force calls. The path repeats after 11.4 Å. DFT was run at 3 of its 8 tops, and at 1 of rival paths.", "highest_top": {"energy_above_the_free_gas_eV": {"r²SCAN+rVV10": 0.34, "rev-vdW-DF2": 0.52, "PBE0-D3(BJ)": 0.49, "r²SCAN": 0.45}, "r²SCAN+rVV10": {"it_is": "a converged saddle", "zero-point_energy_above_the_free_gas's_eV": 0.03, "gas's_wavenumbers_per_cm": [150, 260], "nearest_contacts_Å": "Ne···O 2.45, Ne···O 2.51, Ne···O 2.62, Ne···O 2.72, Ne···Si 2.82, Ne···O 2.91", "gas's_Bader_charge": -0.03, "from_its_centre_to_the_untouched_film's_nearest_atom_Å": 1.91, "film's_largest_move_Å": "O 0.57", "film's_strain_energy_eV": 0.21, "film's_bonds_changed": "none", "film's_atoms_within_4_Å_of_that_centre": "O -1.67 1.78 -0.07; O 1.46 -2.00 0.41; O 2.59 0.29 0.25; O -0.83 -2.21 -1.34; Si -2.29 0.99 -1.32; O 1.68 0.25 2.36; Si 2.31 -1.06 1.45; O -2.77 -0.47 -0.82; O -1.23 0.81 -2.54; O 0.50 2.67 1.12; Si -2.38 -2.02 -0.83; Ti 2.09 1.96 1.52; Ti 0.55 -3.14 -0.63; Si -0.95 3.09 0.52; O -2.49 -2.62 0.68; O 1.60 2.82 -2.03; O -0.74 -0.98 3.72; O 1.79 -1.99 2.88"}}, "barrier_to_diffusion_eV": {"r²SCAN+rVV10": 0.52, "rev-vdW-DF2": 0.64, "PBE0-D3(BJ)": 0.59, "r²SCAN": 0.53}, "the_step_across_that_top_in_r²SCAN+rVV10": {"gas's_move_Å": 3.7, "film's_largest_move_Å": 0.2, "smallest_ring_found_that_the_gas_passes_through": "Ti₂Si₄O₆", "top_above_the_minima_on_its_two_sides,_at_the_relaxations'_settings_eV": [0.3, 0.32]}}, "cell 2": {"search": "The potential tried 72 windows and relaxed 22 hops among 20 sites, in 11,929 force calls. The path repeats after 11.8 Å. DFT was run at 2 of its 6 tops, and at 0 of rival paths.", "highest_top": {"energy_above_the_free_gas_eV": {"r²SCAN+rVV10": 0.36, "rev-vdW-DF2": 0.49, "PBE0-D3(BJ)": 0.48, "r²SCAN": 0.47}, "r²SCAN+rVV10": {"it_is": "a converged saddle", "zero-point_energy_above_the_free_gas's_eV": 0.03, "gas's_wavenumbers_per_cm": [130, 280], "nearest_contacts_Å": "Ne···O 2.32, Ne···O 2.45, Ne···O 2.60, Ne···Si 2.72, Ne···O 2.73, Ne···O 3.26", "gas's_Bader_charge": -0.03, "from_its_centre_to_the_untouched_film's_nearest_atom_Å": 2.04, "film's_largest_move_Å": "O 0.32", "film's_strain_energy_eV": 0.16, "film's_bonds_changed": "none", "film's_atoms_within_4_Å_of_that_centre": "O -1.59 -0.71 1.54; O 1.71 1.70 -0.44; O 1.17 -0.36 -2.29; Si 2.25 0.51 -1.44; O -0.85 -1.91 -1.75; O 3.13 -0.60 -0.68; Si 0.28 -1.56 -2.88; O -0.53 1.43 3.13; Ti -3.23 -1.05 0.91; Ti -1.50 -0.11 3.21; Si -2.43 -1.80 -2.06; O -1.60 3.09 1.32; O -3.28 -1.83 -0.70; Ti 1.54 3.52 -0.27; Si -0.51 2.92 2.52; O 0.95 3.30 1.85"}}, "barrier_to_diffusion_eV": {"r²SCAN+rVV10": 0.52, "rev-vdW-DF2": 0.6, "PBE0-D3(BJ)": 0.58, "r²SCAN": 0.53}, "the_step_across_that_top_in_r²SCAN+rVV10": {"gas's_move_Å": 4.9, "film's_largest_move_Å": 0.0, "smallest_ring_found_that_the_gas_passes_through": "Ti₃Si₄O₇", "top_above_the_minima_on_its_two_sides,_at_the_relaxations'_settings_eV": [0.52, 0.51]}}, "cell 3": {"search": "The potential tried 73 windows and relaxed 31 hops among 24 sites, in 14,322 force calls. The path repeats after 16.3 Å. DFT was run at 3 of its 8 tops, and at 0 of rival paths.", "highest_top": {"energy_above_the_free_gas_eV": {"r²SCAN+rVV10": 0.39, "rev-vdW-DF2": 0.58, "PBE0-D3(BJ)": 0.53, "r²SCAN": 0.51}, "r²SCAN+rVV10": {"it_is": "a converged saddle", "zero-point_energy_above_the_free_gas's_eV": 0.03, "gas's_wavenumbers_per_cm": [210, 280], "nearest_contacts_Å": "Ne···O 2.40, Ne···O 2.40, Ne···O 2.55, Ne···O 2.61, Ne···O 2.62, Ne···Si 2.75", "gas's_Bader_charge": -0.03, "from_its_centre_to_the_untouched_film's_nearest_atom_Å": 2.22, "film's_largest_move_Å": "O 0.19", "film's_strain_energy_eV": 0.13, "film's_bonds_changed": "none", "film's_atoms_within_4_Å_of_that_centre": "O 2.26 0.35 -0.71; O -2.33 0.45 -0.39; O 1.16 -1.98 1.11; O -1.59 -1.54 1.39; O 0.55 2.41 -0.85; Si 1.97 1.89 -0.31; Si -0.39 -2.54 0.98; Ti -2.80 -0.17 1.26; O 1.95 2.03 1.29; O -0.58 -3.03 -0.55; O -2.20 1.14 2.37; Si -2.69 1.65 -1.38; O -1.51 2.05 -2.42; O -1.13 -1.80 -2.85; Si -0.03 2.72 -2.33; Ti 3.60 -0.74 -1.05; O 2.67 -1.99 -1.97; Si -1.17 -3.19 -2.03"}}, "barrier_to_diffusion_eV": {"r²SCAN+rVV10": 0.54, "rev-vdW-DF2": 0.65, "PBE0-D3(BJ)": 0.58, "r²SCAN": 0.55}, "the_step_across_that_top_in_r²SCAN+rVV10": {"gas's_move_Å": 5.3, "film's_largest_move_Å": 0.2, "smallest_ring_found_that_the_gas_passes_through": "Ti₃Si₄O₇", "top_above_the_minima_on_its_two_sides,_at_the_relaxations'_settings_eV": [0.32, 0.4]}}, "cell 4": {"search": "The potential tried 72 windows and relaxed 17 hops among 18 sites, in 9,739 force calls. The path repeats after 11.8 Å. DFT was run at 1 of its 4 tops, and at 0 of rival paths.", "highest_top": {"energy_above_the_free_gas_eV": {"r²SCAN+rVV10": 0.43, "rev-vdW-DF2": 0.63, "PBE0-D3(BJ)": 0.59, "r²SCAN": 0.55}, "r²SCAN+rVV10": {"it_is": "a converged saddle", "zero-point_energy_above_the_free_gas's_eV": 0.03, "gas's_wavenumbers_per_cm": [210, 250], "nearest_contacts_Å": "Ne···O 2.45, Ne···O 2.46, Ne···O 2.58, Ne···O 2.59, Ne···O 2.62, Ne···Si 2.92", "gas's_Bader_charge": -0.04, "from_its_centre_to_the_untouched_film's_nearest_atom_Å": 2.17, "film's_largest_move_Å": "O 0.32", "film's_strain_energy_eV": 0.18, "film's_bonds_changed": "none", "film's_atoms_within_4_Å_of_that_centre": "O -2.16 -0.37 1.10; O 0.07 -1.79 -1.68; O 1.07 2.34 -0.05; O 2.39 -0.06 -1.01; O -0.29 1.10 2.36; Si -1.49 0.05 2.51; Ti 1.56 -0.95 -2.32; Ti 0.20 2.62 1.48; O -2.51 -1.49 -1.29; Ti 2.70 1.71 -0.48; Si -3.21 -0.87 0.00; Si -1.40 -2.04 -2.31; O 3.05 0.96 1.39; O 0.70 0.20 -3.45; O -0.96 -1.32 3.24; O 1.77 -0.70 3.18; O -1.38 3.36 1.02; Si 3.08 -0.38 2.30"}}, "barrier_to_diffusion_eV": {"r²SCAN+rVV10": 0.58, "rev-vdW-DF2": 0.74, "PBE0-D3(BJ)": 0.69, "r²SCAN": 0.62}, "the_step_across_that_top_in_r²SCAN+rVV10": {"gas's_move_Å": 6.2, "film's_largest_move_Å": 0.0, "smallest_ring_found_that_the_gas_passes_through": "Ti₃Si₃O₆", "top_above_the_minima_on_its_two_sides,_at_the_relaxations'_settings_eV": [0.58, 0.58]}}, "cell 5": {"search": "The potential tried 71 windows and relaxed 10 hops among 27 sites, in 7,856 force calls. The path repeats after 11.8 Å. DFT was run at 1 of its 3 tops, and at 0 of rival paths.", "highest_top": {"energy_above_the_free_gas_eV": {"r²SCAN+rVV10": 0.29, "rev-vdW-DF2": 0.53, "PBE0-D3(BJ)": 0.46, "r²SCAN": 0.42}, "r²SCAN+rVV10": {"it_is": "a converged saddle", "zero-point_energy_above_the_free_gas's_eV": 0.03, "gas's_wavenumbers_per_cm": [180, 240], "nearest_contacts_Å": "Ne···O 2.46, Ne···O 2.54, Ne···O 2.60, Ne···O 2.65, Ne···O 2.76, Ne···Si 2.89", "gas's_Bader_charge": -0.03, "from_its_centre_to_the_untouched_film's_nearest_atom_Å": 1.75, "film's_largest_move_Å": "O 1.01", "film's_strain_energy_eV": 0.15, "film's_bonds_changed": "none", "film's_atoms_within_4_Å_of_that_centre": "O -0.74 -1.91 -1.37; O 1.05 2.29 -0.33; O -0.88 -0.73 2.34; O 0.73 1.30 2.19; O 0.03 1.21 -2.48; Si 1.40 1.76 -1.82; O 0.16 -2.79 0.93; Si 0.26 -2.95 -0.66; Si 1.36 2.43 1.25; O 2.53 0.61 -1.76; Si -0.46 0.64 3.06; Si -2.35 -1.74 -1.25; O -2.81 -0.18 -1.57; Si -0.52 -2.32 2.31; O 1.80 -2.68 -1.05; O -2.95 -2.38 0.08; O -1.72 1.65 3.19"}}, "barrier_to_diffusion_eV": {"r²SCAN+rVV10": 0.45, "rev-vdW-DF2": 0.63, "PBE0-D3(BJ)": 0.54, "r²SCAN": 0.48}, "the_step_across_that_top_in_r²SCAN+rVV10": {"gas's_move_Å": 6.2, "film's_largest_move_Å": 0.1, "smallest_ring_found_that_the_gas_passes_through": "Si₇O₇", "larger_ring_found_around_the_gas_at_the_top": "TiSi₇O₈", "top_above_the_minima_on_its_two_sides,_at_the_relaxations'_settings_eV": [0.46, 0.44]}}}, "notes_on_the_results": {"doubts": ["At cell 1's lowest site, the film has settled 0.05 eV below its first form, even with the gas taken out, so that energy counts from the settled film.", "At cell 3's lowest site, the film has settled 0.09 eV below its first form, even with the gas taken out, so that energy counts from the settled film."]}, "run_times": ["r²SCAN+rVV10 relaxation and vibrations of the free gas, in VASP (1 atoms): 50 s on 16 vCPUs (AMD EPYC).", "single points in r²SCAN+rVV10, then rev-vdW-DF2, then r²SCAN, then PBE0-D3(BJ), in VASP, 18 runs (1 to 109 atoms): 209 to 4,523 s each on 16 vCPUs (AMD EPYC, Intel Xeon).", "r²SCAN+rVV10 relaxation of the film alone, in VASP, 11 runs (108 atoms): 243 to 3,345 s each on 16 vCPUs (AMD EPYC, Intel Xeon).", "the search for sites and paths with the learned potential PET-MAD-S 1.6, 5 runs (109 atoms): 1,613 to 2,201 s each on 16 vCPUs (AMD EPYC, Intel Xeon).", "r²SCAN+rVV10 relaxation of the gas at a site, in VASP, 20 runs (109 atoms): 227 to 1,452 s each on 16 vCPUs (AMD EPYC, Intel Xeon).", "r²SCAN+rVV10 search for the saddle at a top, in VASP, 11 runs (109 atoms): 777 to 2,077 s each on 16 vCPUs (AMD EPYC, Intel Xeon).", "r²SCAN+rVV10 relaxations from both sides of the highest top, in VASP, 5 runs (109 atoms): 1,739 to 3,175 s each on 16 vCPUs (AMD EPYC).", "single points in r²SCAN+rVV10, in VASP, 10 runs (108 atoms): 414 to 630 s each on 16 vCPUs (AMD EPYC, Intel Xeon).", "r²SCAN+rVV10 vibrations of the gas in the held film, in VASP, 10 runs (109 atoms): 610 to 1,157 s each on 16 vCPUs (AMD EPYC, Intel Xeon)."]}